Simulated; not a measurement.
{"fragment": "C2H5", "formula": "C2H5", "covered_by": "Cl*, 8 in the cell, or 7.8 a nm²", "face": "Ir(111)", "about": "Part of a network of reactions for the thermal atomic layer deposition of Ir on itself. The slab was cut from the crystal at rev-vdW-DF2's lattice (a = 3.859 Å), and is 11.1 Å thick, with its lowest 67% of atoms held. In rev-vdW-DF2's tests of this slab with Cl, CO and an adatom, a finer k-mesh than the energies' moved an energy of adsorption by up to 0.02 eV (1.0%), a wider cell (where the site was the same) by 0.05 eV (2.3%), and more held layers by 0.06 eV (2.9%), where the percentages are of those energies' mean size.", "method": "Plane-wave PAW DFT in our DFT code. rev-vdW-DF2 made the structures and vibrations, from starts that learned potentials proposed, and r²SCAN+rVV10, optB88-vdW and RPBE are single points on those structures. optB88-vdW is close kin to rev-vdW-DF2, so their agreement shows little. RPBE has no dispersion, so it binds large fragments too weakly, to the slab and to each other. A star marks what is adsorbed. Energies are electronic, with no zero-point energy unless they say so. PET-MAD ran with D3 dispersion. The slab is Ir96, with its lowest 64 atoms held, in a cell of 1.03 nm² by 27.5 Å, with a dipole correction. Its k-mesh is 2×2 shifted for structures and 3×3 shifted for energies, which are extrapolated from a Gaussian smearing of 0.2 eV. Each energy had a search for lower electronic states. rev-vdW-DF2's also tested for a magnet, and the other methods have spin only where it found one. In a bond or a structure the slab's atoms are marked (s) and the layer's (l), and z is from the slab's highest atom under the layer alone. Atoms count as bonded within 1.22 times the sum of their covalent radii plus 0.1 Å, and hollows of different stacking aren't told apart. Wavenumbers are with the slab held still, so by the reduced mass the stretch of a bond to one of its atoms is too low, by up to about half where that atom is much the lighter. The layer is held still too, so the stretch of a heavy atom's bond to one of its light atoms can be several times too low. The layer's copies are spectators, and whatever the equation names is added to them. Every structure has that same count, which stay whole on the slab but are arranged anew, and its energy is taken against the layer alone, as its own search arranged it, which needn't be the lowest way. What is added can squeeze the spectators into the rest of a small cell, which can cost more than on a wide face at this coverage. Only a metal atom that is added, bare or in a complex, may bond to spectators, and not if one of its ligands is their like. Any other bond to one counts as another species, and so as another step. Whether such a layer would form, or last at a process's temperature, isn't tested here.", "the_layer_alone_in_rev-vdW-DF2": {"copies_by_their_bonds": {"Cl to 1 Ir": 4, "Cl to 3 Ir": 4}}, "known_errors": ["Against 9 binding energies of H, O and small molecules on Ru, Rh and Ir, derived from measurements, the mean absolute error was 0.33 eV (29% of the mean size) in rev-vdW-DF2, 0.49 (43%) in r²SCAN+rVV10, 0.33 (29%) in optB88-vdW and 0.29 (25%) in RPBE. In rev-vdW-DF2, all of them were too strong. RPBE's error is mostly that of NH₃ and two alkanes, which it binds too weakly or not at all. In rev-vdW-DF2, 7 differences between them of over 0.2 eV (0.61 on average) were 25% off, and 100% had the right sign. So rev-vdW-DF2 missed our pass mark (0.2 eV and 25%, with differences under 50% off and 85% right in sign). Trends between faces are barely tested. No measured case had a halogen, a precursor or a large ligand, or was on Mo or a compound.", "That check is of clean faces. Among spectators only two values were checked, water's binding among O on Ru and CO's barrier to burning among O on Rh (with 0.44 of a layer, against the measured 0.5), and the mean absolute error was 0.18 eV (20% of the mean size) in rev-vdW-DF2, 0.33 (37%) in r²SCAN+rVV10, 0.18 (21%) in optB88-vdW and 0.27 (30%) in RPBE. These are too few for a pass.", "A lower arrangement may exist. A fragment that is no step's reactant has seldom had such a start.", "Of 161 random states and tops on covered faces, a search twice as long from another seed found one lower by over 0.1 eV for 29 (18%), by 1.12 eV at most, and only a higher one for 25. It found one for 1 of the 2 that had none.", "In 14 random cases with no spin in the narrower cells, VASP's r²SCAN+rVV10 gave the saddles' heights over their two ends within 0.008 eV of this program's on average (1.0% of their mean size), and 0.04 eV at worst."], "search": "The learned potential PET-MAD relaxed 72 starts, and then 32 changes to the lowest. Some were set aside, as it bonded to a spectator (23 starts). Another learned potential relaxed the lowest again. DFT relaxed 4 of the proposed structures.", "reaction": "2 CH4(g) → C2H5* + 1.5 H2(g)", "its_energy_eV": {"covered": {"rev-vdW-DF2": 1.58, "r²SCAN+rVV10": 1.65, "optB88-vdW": 1.51, "RPBE": 2.77, "range": "1.26 eV, 67% of their mean size (0.14 eV without RPBE)", "signs": "agree"}, "clean": {"rev-vdW-DF2": 0.78, "r²SCAN+rVV10": 0.78, "optB88-vdW": 0.75, "RPBE": 1.58}}, "rise_from_the_clean_face_eV": {"rev-vdW-DF2": 0.8, "r²SCAN+rVV10": 0.87, "optB88-vdW": 0.76, "RPBE": 1.19, "range": "0.43 eV, 48% of their mean size (0.11 eV without RPBE)", "signs": "agree"}, "in_rev-vdW-DF2": {"bonded": "C to 1 Ir", "bonded_on_the_clean_face": "C to 1 Ir", "bonds_to_the_slab_Å": {"C1–Ir(s)": [2.17]}, "own_bonds_Å": {"C1–H2": 1.1, "C1–H3": 1.1, "C1–C4": 1.51, "C4–H5": 1.1, "C4–H6": 1.11, "C4–H7": 1.09}, "bader_charge_e": 0.02, "bader_charges_e": {"C1": -0.13, "H2": 0.02, "H3": 0.07, "C4": 0.02, "H5": 0.0, "H6": 0.01, "H7": 0.02}, "work_function_eV": {"the_layer_alone": 6.01, "with_it": 5.73}, "wavenumbers_cm-1": "169 177 199 234 259 398 625 903 928 999 1137 1219 1339 1359 1413 1435 2909 2957 3011 3026 3061", "to_the_nearest_spectators_Å": ["H3–Cl(l) 2.37", "H5–Cl(l) 2.49", "H7–Cl(l) 2.49"], "structure_Å": "C1 0.00 0.00 2.25; H2 -0.69 0.84 2.38; H3 -0.54 -0.93 2.49; C4 1.18 0.16 3.18; H5 1.76 1.07 3.00; H6 0.77 0.24 4.20; H7 1.85 -0.70 3.17; Ir(s) 0.08 -0.23 0.10; Cl(l) -1.57 -3.06 2.29; Cl(l) 2.05 3.33 1.99; Cl(l) 1.76 -3.03 2.27"}, "run_times": ["a search for a fragment's layers with the learned potential PET-MAD (112 atoms): 2,053 s on 16 vCPUs (AMD EPYC).", "anneals by molecular dynamics, and relaxations with a learned potential, and not DFT (104 atoms): 101 s on one shared H100.", "relaxations with a learned potential, and not DFT, 2 runs (104 to 111 atoms): 1 s each on one shared H100.", "rev-vdW-DF2 relaxation of a slab in our DFT code, 9 runs (104 to 111 atoms): 65 to 195 s each on 16 vCPUs (AMD EPYC).", "rev-vdW-DF2 single point on a slab in our DFT code, with a search for lower electronic states, 3 runs (104 to 111 atoms): 75 to 736 s each on 16 vCPUs (AMD EPYC, Intel Xeon).", "a search for a fragment's poses with the learned potential PET-MAD (103 atoms): 162 s on 16 vCPUs (AMD EPYC).", "a search for a fragment's poses among spectators with the learned potential PET-MAD (111 atoms): 406 s on 16 vCPUs (AMD EPYC).", "r²SCAN+rVV10 single point on a slab in our DFT code, with a search for lower electronic states, 2 runs (104 to 111 atoms): 242 to 249 s each on 16 vCPUs (AMD EPYC).", "optB88-vdW single point on a slab in our DFT code, with a search for lower electronic states, 2 runs (104 to 111 atoms): 56 to 98 s each on 16 vCPUs (AMD EPYC).", "RPBE single point on a slab in our DFT code, with a search for lower electronic states, 2 runs (104 to 111 atoms): 60 to 185 s each on 16 vCPUs (AMD EPYC, Intel Xeon).", "rev-vdW-DF2 force constants of an adsorbate by finite differences in our DFT code, 2 runs (111 atoms): 541 to 1,048 s each on 16 vCPUs (AMD EPYC, Intel Xeon)."]}